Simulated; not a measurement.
{"formula": "MnPd7Ge2", "space_group": "I4/mmm", "property": "magnetic ground state among collinear orders", "method": {"name": "r²SCAN", "program": "dft", "known_error": "On metals of V to Ni other than oxides and halides in our tests, it told rightly whether a magnet has a net moment or is an antiferromagnet in 82 of 96, made strong magnets' net moments 14% too large on average, and gave moments to 13 of 22 that have no magnetic order. Its competing phases and elements may have used any of our builds. Put on one zero, their energies agreed within 0.13 meV per atom in nine of ten, but about one magnetic run in fifty ended in another state."}, "notes": ["The moments are spins alone, and a site's is that within a sphere whose radius is about 0.4 of its atom's shortest bond.", "A label such as Pd1 counts that element's sites, in the structure's order.", "Plain r²SCAN's moments in the antiferromagnetic metals that we tested were about right where the measured ones are large, but 1 to 2 μB too high where those are about 2 μB or less. Plain r²SCAN also gives moments, small or large, to many metals that have no magnetic order."], "caution": "Some of these results are doubtful; see the notes after them.", "values": {"magnetic_order": "antiferromagnetic", "kind_of_order_is_decided_in_this_method": true, "net_moment_μB_per_formula_unit": 0.0, "site_moments_μB": {"Mn": [4.27, -4.27], "Pd1": [0.12, -0.12], "Pd3": [0.05, -0.05]}, "list_of_orders": [{"order": "the ground state's order (spins opposed in none of the Mn–Mn pairs at 4.00 Å and all at 10.24 Å)", "energy_meV_per_magnetic_atom": -14.5}, {"order": "parallel spins", "energy_meV_per_magnetic_atom": 0}, {"order": "spins opposed in half of the Mn–Mn pairs at 4.00 Å and half at 10.24 Å", "energy_meV_per_magnetic_atom": 18.4}, {"order": "spins opposed in all of the Mn–Mn pairs at 4.00 Å and half at 10.24 Å", "energy_meV_per_magnetic_atom": 33}]}, "structure": {"cell": {"a": 4.004, "c": 19.688}, "sites": [["Mn", "2a", 0, 0, 0], ["Pd", "2b", 0, 0, 0.5], ["Pd", "4d", 0, 0.5, 0.25], ["Pd", "8g", 0, 0.5, 0.0986], ["Ge", "4e", 0, 0, 0.3282]], "relaxed_in": "r²SCAN", "starting_structure": "a calculated one from the Alexandria database"}, "ground_state": {"method": "r²SCAN", "program": "dft", "energy_above_hull_meV_per_atom": 15}, "notes_on_the_results": {"notes": ["By their coarse meshes of k-points, the list's energies can be several meV off.", "Spins are parallel out to 8.95 Å, and opposed in all of the Mn–Mn pairs at 10.24 Å and in none at 11.33 Å. The spins form alternating (001) layers, 9.8 Å apart.", "This is the lowest state found from four collinear starts. The list's distances and energies, per Mn, are from rougher runs with fewer k-points, on the structure relaxed from parallel spins. With the full k-points, and relaxed only where that promised a gain, this state lies 25 meV per Mn below parallel spins. Relaxing this order promised next to no gain, so its structure is the one to which the parallel start relaxed."]}}